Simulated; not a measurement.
{"formula": "Zr2Ni2Rh4B", "space_group": "I4/mmm", "property": "magnetic moments under pressure", "method": {"name": "r²SCAN, from cells of slightly less and more volume with the shape and atoms relaxed, at 0 K", "program": "dft", "known_error": "In our tests of r²SCAN on three strongly magnetic metals, the net moment's fall with pressure was within 12% of the measured one in two of them, but three times too small in YFe₂, and in 29 crystals whose d ln m/d ln V was 1 or more, another meta-GGA found no magnetic order in half, and typically differed by a factor of two in the rest."}, "caution": "The crystal's structure or ground state is in some doubt; see the notes after the results.", "values": {"log_moment_slope_with_log_volume": 3.07, "hydrostatic_bulk_modulus_GPa": 221}, "structure": {"cell": {"a": 5.66, "c": 7.646}, "sites": [["Zr", "4d", 0, 0.5, 0.25], ["Ni", "4e", 0, 0, 0.2578], ["Rh", "8h", 0.257, 0.257, 0], ["B", "2a", 0, 0, 0]], "relaxed_in": "r²SCAN", "starting_structure": "a calculated one from the Alexandria database"}, "ground_state": {"method": "r²SCAN", "program": "dft", "energy_above_hull_meV_per_atom": 0, "magnetic_order": "ferromagnetic", "kind_of_order_is_decided_in_this_method": false}, "notes_on_the_results": {"notes": ["With 2% less and more volume (steps of 0.02 in ln V), and the shape and atoms relaxed, in the same magnetic order, the pressure changes by +4.63 and −4.21 GPa, which is a bulk modulus of 221 GPa. Each 1% of volume changes a by 0.33% and c by 0.34%.", "The integral of the spin density's size, which is 0.07 μB per atom, changes by −6.25% when squeezed and by +6.04% when stretched, so d ln m/d ln V is 3.07. The net moment changes by −0.018 and +0.016 μB per formula unit.", "The remaining notes are on the crystal's structure and ground state.", "The magnetic order is undecided, since the lowest states are too close to rank with confidence. DFT often gives a metal weak moments that the real one lacks, so this one's may not be real."]}, "run_times": {"this_property": ["r²SCAN relaxation in a fixed cell, 5 runs (9 atoms, 9×9×9 k-mesh, spin-polarised): from 9 s (1 step) to 25 s (4 steps) on 16 vCPUs (AMD EPYC), summing to 82 s."]}}